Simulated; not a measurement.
{"formula": "LaMnC2", "space_group": "Cc", "property": "Bader charges", "method": {"name": "r²SCAN, with Bader's analysis of the density", "program": "our DFT code", "known_error": "In our tests on over 100 crystals, our DFT code's and VASP's mean charges of an element differed by 0.01 e in the median, and by about 0.3 e at most, in perchlorates, where our DFT code's match a calculation with all the electrons."}, "notes": ["A Bader charge is not an oxidation state: in a salt it's usually smaller, and in an alloy it also counts how the atoms share the space.", "Our own script averages the atoms' charges, and gives any maximum of the density on a bond between two like atoms of a non-metal or metalloid to those atoms.", "Electrons between the atoms, as in an electride, count as an atom's unless the density has a maximum there.", "The remaining notes are on the crystal's structure and ground state.", "r²SCAN can give a metal moments that are too large, or that the real one lacks, and can choose the wrong order."], "values": {"mean_charges_e": {"La": 1.61, "Mn": 0.61, "C": -1.11}, "mean_basin_volumes_Å3": {"La": 20.1, "Mn": 13.5, "C": 12.2}}, "structure": {"cell": {"a": 5.571, "b": 5.577, "c": 7.612, "beta": 101.42}, "sites": [["La", "4a", 0, 0.0657, 0], ["Mn", "4a", 0.0485, 0.4339, 0.701], ["C", "4a", 0.3204, 0.1868, 0.7819], ["C", "4a", 0.4682, 0.0814, 0.9329]], "relaxed_in": "r²SCAN", "starting_structure": "a calculated one from the Open Quantum Materials Database"}, "ground_state": {"method": "r²SCAN", "program": "our DFT code", "energy_above_hull_meV_per_atom": 13, "magnetic_order": "ferromagnetic"}, "notes_on_the_results": {"notes": ["The remaining notes are on the crystal's structure and ground state.", "Another structure of this formula, one built by analogy with a form of LaNiC₂, in space group Amm2, lies 9 meV per atom below the crystal."]}, "run_times": {"this_property": ["Our DFT code, r²SCAN single point with Bader charges (8 atoms, 960 k-points, spin-polarised): 61 s on 16 vCPUs (Intel Xeon)."]}}